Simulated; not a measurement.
{"formula": "Nb2Zn2Al", "space_group": "Cmmm", "property": "optical response and colour of a metal", "method": {"name": "r²SCAN", "program": "dft", "known_error": "In our tests on 21 metals, its reflectance near 633 nm missed the measured one by 4 percentage points in the median, but by 19 to 28 in copper, TiN and AuAl₂, and in an earlier test by 38 in VN."}, "notes": ["The spectrum is that of independent particles, without local fields or spin–orbit coupling. The free electrons' damping isn't calculated, but taken as 0.1 eV. The transitions between bands are smeared by 0.1 eV, and their lifetimes, which would smooth peaks and dips, are left out.", "A reflectance is a flat surface's at normal incidence, and the colour is that of its mirror reflection in daylight. They and ε are means over polarisations. The film is free-standing and has that mean ε, and the sunlight is AM1.5G. The sphere is far smaller than the wavelength, and a value for a range is a mean over photon energy.", "The lowest plasmon is taken as the first energy at which ε₁ rises through zero with an ε₂ under 2, or under 5 if that zero is sharp. The strongest peak of energy loss can lie far higher. Over 8 eV ε₁ often grazes zero, so the plasmon can be many eV wide, and another zero could have counted. Its energy hasn't been tested against measurement."], "structure": {"cell": {"a": 4.228, "b": 12.837, "c": 2.915}, "sites": [["Nb", "4i", 0, 0.1059, 0], ["Zn", "4j", 0, 0.2993, 0.5], ["Al", "2c", 0.5, 0, 0.5]], "relaxed_in": "r²SCAN", "starting_structure": "a calculated one from the Alexandria database"}, "values": {"unscreened_plasma_energy_of_free_electrons_eV": 3.69, "least_unscreened_plasma_energy_over_polarisations_eV": 3.5, "polarisation_of_plasmon_and_onset": "along c", "lowest_plasmon_eV": 17.19, "interband_onset_eV": null, "reflectance_percent": {"450 nm": 53, "550 nm": 54, "633 nm": 55, "650 nm": 55}, "permittivity_at_633_nm": {"ε1": 2.5, "ε2": 24}, "interband_ε2": {"0.5 eV": 49, "0.75 eV": 38, "1 eV": 28, "1.25 eV": 28, "1.5 eV": 27, "2 eV": 23, "3 eV": 14, "5 eV": 11}, "colour_CIELAB": {"L*": 78, "a*": 0, "b*": 1, "C*": 1}, "sunlight_absorbed_by_an_opaque_piece_percent": 44, "daylight_through_a_10_nm_film_percent": 20, "width_of_hyperbolic_range_eV": 0.0, "absorption_of_a_small_sphere_in_water_um2_per_um3": {"400 to 700 nm": 14, "700 to 1350 nm": 4.8}, "mean_interband_ε2_from_800_to_2500_nm": 33}, "ground_state": {"method": "r²SCAN", "program": "dft", "energy_above_hull_meV_per_atom": 105, "magnetic_order": "none"}, "notes_on_the_results": {"notes": ["The free electrons' plasma energy is 3.69 eV (3.6 along a, 3.5 along b and 4.0 along c). The plasmon is given for light polarised along c, where the crystal conducts best. That polarisation's ε₁ first rises through zero at 1.04 eV, but with an ε₂ of 25 that is too damped to count as a plasmon. The lowest zero that is sharp, or has little loss, is the plasmon at 17.19 eV.", "For light polarised along c, the ε₂ of the transitions between bands is already over 1 at 0.3 eV, the lowest energy that is looked at, so no onset is given. A clear window, in which it stays under 1 just above the plasmon, is looked for only where the plasmon lies under 5 eV.", "At 633 nm, depending on the polarisation, it reflects 51% along a, 59% along b and 54% along c, a contrast of 8 points.", "The absorption of a small sphere of it in water has no strong, clear peak between 0.5 and 5 eV, but rises to 44 μm² per μm³ by 5 eV. The sphere's plasmon needs ε₁ near −3.5 and a small ε₂.", "From 4.58 eV to 5.72 eV, ε₁ is negative for one polarisation and positive for another, and that is the widest of several such stretches. But to count as hyperbolic it has to be larger in size than ε₂ in both, and no such range is 0.05 eV wide. Within that stretch it comes nearest at 5.24 eV, where ε is 0.40 + 9.0i along a, −3.3 + 11i along b and 3.2 + 11i along c."]}, "run_times": {"this_property": ["r²SCAN single point with independent-particle optics (5 atoms, 720 k-points, 180-point k-mesh for the optics, 63 bands, k·p interpolation between the k-points): 57 s on 4 vCPUs (Intel Xeon)."]}}